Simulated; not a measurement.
{"formula": "Lu3ScO6", "space_group": "R-3", "property": "point defect", "of": {"defect": "interstitial Lu"}, "method": {"name": "HSE06 supercell at one k-point, with the atoms held where r²SCAN left them after a search in PBEsol, and corrected for its size", "program": "VASP 6.6.1, with our DFT code for the band gap and the permittivities, and pydefect 0.10.1 for the correction"}, "notes": ["Charges from +3 to −3 were calculated, in a supercell of 80 atoms whose images lie 10.8 Å apart. There, at one mean-value k-point, away from Γ, VASP relaxed 18 defect structures with PBEsol, and then, with r²SCAN, the best at each charge that the defect held. A relaxation stops, often at its first step in the second functional, once it is predicted to gain under 4 meV more in the first or 8 meV in the second, and that gain is counted. One that runs out of steps may have up to 50 meV left. The size correction (after Kumagai and Oba) uses a static permittivity of 11.4 to 13.1 by axis.", "Each charge's spin was chosen at a k-point that splits degenerate levels, and in PBEsol unless another came close there, so a higher one may be the true one. Only its likeliest places were calculated, so a lower one may have been missed. Only the nearest neighbours are listed, so longer bonds may be left out.", "The remaining notes are on the crystal's structure and ground state.", "The gap in r²SCAN is typically 20 to 30% too narrow, by our tests."], "caution": "Some of these results are doubtful; see the notes after them.", "structure": {"cell": {"a": 9.266, "c": 10.786}, "sites": [["Lu", "18f", 0.0411, 0.2666, 0.2062], ["Sc", "3a", 0, 0, 0], ["Sc", "3b", 0, 0, 0.5], ["O", "18f", 0.0258, 0.2112, 0.4024], ["O", "18f", 0.0279, 0.1865, 0.8771]], "relaxed_in": "r²SCAN", "starting_structure": "a guess, made by putting other elements into another crystal's structure, and relaxing or resizing it with learned potentials"}, "values": {"host_band_gap_eV": 5.95, "stable_charges": [3, 2, 1, 0, -1], "transition_levels": [{"charges": "+3/+2", "above_valence_band_eV": 3.85, "below_conduction_band_eV": 2.1}, {"charges": "+2/+1", "above_valence_band_eV": 4.3, "below_conduction_band_eV": 1.65}, {"charges": "+1/0", "above_valence_band_eV": 5.54, "below_conduction_band_eV": 0.42}, {"charges": "0/-1", "above_valence_band_eV": 5.75, "below_conduction_band_eV": 0.2}]}, "ground_state": {"method": "r²SCAN", "program": "our DFT code", "energy_above_hull_meV_per_atom": 0, "magnetic_order": "none"}, "notes_on_the_results": {"notes": ["VASP then ran HSE06 on five of the defect's structures and on the perfect cell, with the atoms held. Those are the states that were stable in r²SCAN or might become so, and the hybrid hasn't tested any other charge. The valence-band top is the perfect cell's highest level, moved by r²SCAN's step from its k-point to the true top, and the gap of 6.0 eV is HSE06's by our DFT code.", "As the Fermi level rises through the gap, the defect's charge goes from +3 to +2, then +1, then 0, then −1. (+3/+2) lies 3.85 eV above the valence-band top and 2.10 eV below the conduction-band bottom. (+2/+1) lies 4.30 eV above the valence-band top and 1.65 eV below the conduction-band bottom. (+1/0) lies 5.54 eV above the valence-band top and 0.42 eV below the conduction-band bottom. (0/−1) lies 5.75 eV above the valence-band top and 0.20 eV below the conduction-band bottom.", "Counting from the valence-band top, the study from r²SCAN's energies, in the same gap, has (+3/+2) at 3.77 eV; (+2/+1) at 4.26 eV; (+1/0) at 5.40 eV; (0/−1) at 5.60 eV.", "At a charge of +3, it has 6 O at 2.13 to 2.25 Å. At a charge of +2, with one unpaired electron and 64% of the atoms' spin on one Sc, it has 6 O at 2.12 to 2.29 Å, and one Sc atom has moved 0.7 Å away from it. At a charge of +1, it has 6 O at 2.13 to 2.33 Å, and one Sc atom has moved 0.9 Å away from it. At a charge of 0, with one unpaired electron and 33% of the atoms' spin on one Sc, it has 6 O at 2.12 to 2.34 Å, and one Sc atom has moved 0.9 Å away from it. At a charge of −1, with two unpaired electrons and 67% of the atoms' spin on one Sc and three Lu, it has 6 O at 2.12 to 2.34 Å, and one Sc atom has moved 1.0 Å away from it.", "The charge 0 is stable by only 0.10 eV, which is within this method's error, so it may not be stable at all. In the study in r²SCAN, the last electron at a charge of −1 is bound hardly more deeply, if at all, than one that traps itself in the perfect crystal, which gains 0.33 eV with its self-interaction avoided. So it may belong or pass to the host, and that charge may not be stable. HSE06 often makes so wide a gap too narrow, by a few tenths of an eV or, in the widest, by over 2 eV, so levels may lie further from one edge or both than is given, and one just inside the true gap may be missed."], "on_the_method": {"known_error": "This sort of defect wasn't checked systematically, but donors' levels deeper than 0.1 eV were 0.3 eV from measured ones on average, and anion vacancies' 0.5 eV."}}, "run_times": {"this_property": ["Our DFT code, r²SCAN single point (20 atoms, 54 k-points): 12 s on 4 vCPUs (AMD EPYC).", "Our DFT code, HSE06 single point (20 atoms, 3×3×3 k-mesh): 44 s on 16 vCPUs (AMD EPYC).", "Our DFT code, r²SCAN single point with band energies (20 atoms, 81 k-points, bands at 4 k-points): 15 s on 4 vCPUs (AMD EPYC).", "Our DFT code, r²SCAN DFPT Γ-point phonons, permittivity and Born charges with their ground state (20 atoms, 54 k-points, further k-points of its own for the field's response): 61 s on 16 vCPUs (AMD EPYC).", "pydefect, finite-size charge corrections, 28 runs: 2 to 3 s each on 4 vCPUs, summing to 64 s.", "Its runs, timed or not, include those on the perfect crystal, and the semilocal search for the defect's structures."]}}